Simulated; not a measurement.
{"formula": "Cu2AlCrO4", "space_group": "P-3m1", "property": "orbital make-up of the electronic states", "method": {"name": "r²SCAN+U (U = 1 eV on Cr), with Löwdin's projections of the states", "program": "our DFT code", "known_error": "In our tests on eleven compounds of Cr to Ni, VASP's U, which acts on other orbitals than our DFT code's, gave the d states 1 to 9 points more of the valence edge, in one made the lowest empty state another band's, and moved the d states' centre up by up to 0.4 eV and the anion's p down by up to 0.6 in the five where those were compared, while another choice of orbitals often changes a share by 10 to 60% of itself."}, "notes": ["Our DFT code projects the states on free atoms' orbitals, made orthogonal by Löwdin's method, and our own script averages over energy, so counts and shares are approximate.", "A shell's centre is the mean energy of the middle 80% of its filled states, over all its element's atoms, and its marks are the means around their 10% and 90% points. Its count includes its share of the bonds, so a formally empty shell has one too.", "What a shell has below the lowest energy that is counted, as in the 2s bands of N, O and F, is left out, so its count can be short.", "Energies are from the valence-band top, and states are counted down to −12 eV. A shell may have gaps between its marks, so its centre is a mean and needn't be a level. Weight in a distant band can pull a mark far out, and the centre too.", "The U lowers the filled states of the shell that it acts on and raises the empty ones, so these figures depend on its size.", "The shares of the highest filled and the lowest empty state are means over any states that are degenerate with them. Those within 0.3 eV can differ, since a flatter band nearby can outweigh that state.", "The rest of the states lies in shells that aren't named, such as most elements' outer s, or in no orbital, as between the atoms. At the lowest empty state it is so large that the named shells are a poor description. Most metals' empty p shells aren't projected on, so their neighbours' counts and shares take in part of that weight.", "The remaining notes are on the crystal's structure and ground state.", "r²SCAN binds monovalent Cu in oxides too weakly against divalent Cu and the metal, by about 0.1 eV for each Cu atom in our test against measurement. So it makes Cu₂O unstable against CuO and Cu, though the real one is stable.", "In our tests on oxides, the gap in r²SCAN with a U missed measured ones by 0.5 eV on average, and was about as often too wide as too narrow.", "r²SCAN+U can choose the wrong magnetic order, or give one to a crystal that really has none."], "caution": "The crystal's structure or ground state is in some doubt; see the notes after the results.", "values": {"filled_shells": {"Cu 3d": {"electrons_per_atom": 9.6, "centre_eV": -1.68, "lower_mark_eV": -3.6, "upper_mark_eV": -0.8}, "Al 3p": {"electrons_per_atom": 0.7, "centre_eV": -5.88, "lower_mark_eV": -7.4, "upper_mark_eV": -3.2}, "Cr 3d": {"electrons_per_atom": 4.1, "centre_eV": -3.07, "lower_mark_eV": -6.7, "upper_mark_eV": -1.0}, "O 2p": {"electrons_per_atom": 5.1, "centre_eV": -5.06, "lower_mark_eV": -7.3, "upper_mark_eV": -2.4}}, "shares_within_0.3_eV_of_the_valence_band_top_percent": {"Cu 3d": 71, "O 2p": 14, "Cr 3d": 4, "the rest": 11}, "shares_within_0.3_eV_of_the_conduction_band_bottom_percent": {"Cr 3d": 39, "Cu 3d": 12, "O 2p": 11, "Al 3p": 1, "the rest": 37}, "shares_of_the_highest_filled_state_percent": {"Cu 3d": 66, "O 2p": 18, "Cr 3d": 7, "the rest": 10}, "shares_of_the_lowest_empty_state_percent": {"Cu 3d": 27, "Cr 3d": 15, "O 2p": 7, "the rest": 51}}, "structure": {"cell": {"a": 2.9, "c": 11.388}, "sites": [["Cu", "2d", "1/3", "2/3", 0.2467], ["Al", "1a", 0, 0, 0], ["Cr", "1b", 0, 0, 0.5], ["O", "2d", "1/3", "2/3", 0.0833], ["O", "2d", "1/3", "2/3", 0.4082]], "relaxed_in": "r²SCAN+U (U = 1 eV on Cr)", "starting_structure": "a calculated one from the Open Quantum Materials Database"}, "ground_state": {"method": "r²SCAN+U", "program": "our DFT code", "energy_above_hull_meV_per_atom": 9, "magnetic_order": "antiferromagnetic"}, "notes_on_the_results": {"notes": ["The remaining notes are on the crystal's structure and ground state.", "A non-collinear magnetic order, of which none was calculated, is likely to be lower.", "In its magnetic order, a distortion strains the crystal by up to 0.2% and shifts atoms by up to 0.02 Å, which is averaged out in the structure that is given."]}, "run_times": {"this_property": ["Our DFT code, r²SCAN+U single point with density of states (32 atoms, 5×5×5 k-mesh, 1,100-point k-mesh for the density of states, spin-polarised): 5.0 min on 16 vCPUs (AMD EPYC)."]}}